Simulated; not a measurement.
{"formula": "NH4TcO4", "space_group": "I4_1/a", "property": "electric field gradients and quadrupole couplings", "method": {"name": "r²SCAN+rVV10", "program": "dft", "known_error": "In our tests on 74 crystals, 83 quadrupole couplings of various elements lay typically 10% from the measured ones, and within 25% four times in five, though small ones can be far off."}, "notes": ["The gradients are for atoms at rest. Vzz is the tensor's principal value of largest size. A coupling is the size of eQVzz/h, for the isotope's tabulated quadrupole moment Q (Stone, IAEA, INDC(NDS)-0833, 2021).", "Our tests had no ²H, and no ¹⁴N in a molecule. Where water or a CH₃, NH₃ or NH₄ group turns, a measured coupling is an average, and can be far smaller.", "The remaining notes are on the crystal's structure and ground state.", "In a crystal of molecules, the gap in r²SCAN+rVV10 was typically 35 to 45% narrower than by G₀W₀ in our tests."], "values": {"sites": {"N": {"Vzz_1e21_V_per_m2": -0.22, "asymmetry": 0.0, "Vzz_axis": "along c", "isotope": "14N", "quadrupole_coupling_size_MHz": 0.111, "highest_NQR_line_MHz": 0.083}, "H": {"Vzz_1e21_V_per_m2": 3.01, "asymmetry": 0.02, "isotope": "2H", "quadrupole_coupling_size_MHz": 0.208, "highest_NQR_line_MHz": 0.157}, "Tc": {"Vzz_1e21_V_per_m2": 0.64, "asymmetry": 0.0, "isotope": "99Tc", "quadrupole_coupling_size_MHz": 2.0, "highest_NQR_line_MHz": 0.333}, "O": {"Vzz_1e21_V_per_m2": 3.66, "asymmetry": 0.06, "isotope": "17O", "quadrupole_coupling_size_MHz": 2.26, "highest_NQR_line_MHz": 0.678}}}, "structure": {"origin_choice": 2, "cell": {"a": 5.692, "c": 12.951}, "sites": [["N", "4a", 0, 0.25, 0.125], ["H", "16f", 0.1119, 0.1532, 0.1701], ["Tc", "4b", 0, 0.25, 0.625], ["O", "16f", 0.1195, 0.0348, 0.7013]], "relaxed_in": "r²SCAN+rVV10", "starting_structure": "a measured one from the Crystallography Open Database"}, "ground_state": {"method": "r²SCAN+rVV10", "program": "dft", "energy_above_hull_meV_per_atom": 97, "magnetic_order": "none"}, "notes_on_the_results": {"notes": ["By Löwdin's projections, N's p orbital along the axis of Vzz holds 1.41 electrons, and the two across it 1.40 each on average. These counts move charge from anions to cations, so they compare only between sites with like neighbours, and to about 0.03 electron. In our tests an imbalance of under 0.2 electron followed the gradient poorly.", "The remaining notes are on the crystal's structure and ground state.", "Its volume ends 5% smaller than in the measured structure from which it began. The calculation leaves out thermal and zero-point expansion."]}, "run_times": {"this_property": ["r²SCAN+rVV10 single point with electric field gradients (20 atoms, 200 k-points): 7 s on 16 vCPUs (AMD EPYC).", "r²SCAN+rVV10 single point (20 atoms, 200 k-points): 9 s on 16 vCPUs (AMD EPYC).", "Together these used 4.3 vCPU-minutes."]}}